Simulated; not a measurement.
{"formula": "Cr8N", "space_group": "P4_2/mnm", "property": "magnetic ground state among collinear orders", "method": {"name": "r²SCAN", "program": "dft", "known_error": "On metals of V to Ni other than oxides and halides in our tests, it told rightly whether a magnet has a net moment or is an antiferromagnet in 82 of 96, made strong magnets' net moments 14% too large on average, and gave moments to 13 of 22 that have no magnetic order. Its competing phases and elements may have used any of our builds. Put on one zero, their energies agreed within 0.13 meV per atom in nine of ten, but about one magnetic run in fifty ended in another state."}, "notes": ["The moments are spins alone, and a site's is that within a sphere whose radius is about 0.4 of its atom's shortest bond.", "A label such as Cr1 counts that element's sites, in the structure's order.", "Plain r²SCAN's moments in the antiferromagnetic metals that we tested were about right where the measured ones are large, but 1 to 2 μB too high where those are about 2 μB or less. Plain r²SCAN also gives moments, small or large, to many metals that have no magnetic order.", "r²SCAN puts the magnetic metals Cr, Fe and Co too low in energy beside many of their compounds, so this crystal's energy above the hull may be too high."], "caution": "Some of these results are doubtful; see the notes after them.", "structure": {"cell": {"a": 8.621, "c": 2.947}, "sites": [["Cr", "4f", 0.1583, 0.1583, 0], ["Cr", "4f", 0.3903, 0.3903, 0], ["Cr", "8i", 0.1143, 0.6303, 0], ["N", "2a", 0, 0, 0]], "relaxed_in": "r²SCAN", "starting_structure": "a guess, made by putting other elements into another crystal's structure, and relaxing or resizing it with learned potentials"}, "values": {"magnetic_order": "antiferromagnetic", "kind_of_order_is_decided_in_this_method": true, "net_moment_μB_per_formula_unit": 0.0, "site_moments_μB": {"Cr1": [1.99, -1.99], "Cr2": [1.98, -1.98], "Cr3": [2.45, -2.45], "N": [0.1, -0.1]}, "list_of_orders": [{"order": "the ground state's order (spins opposed in all of the Cr1–Cr3 pairs at 2.46 Å, all of the Cr3–Cr3 pairs at 2.58 Å, all of the Cr2–Cr3 pairs at 2.68 Å, all of the Cr1–Cr2 pairs at 2.77 Å and none of the Cr1–Cr1 pairs at 3.86 Å)", "energy_meV_per_magnetic_atom": -380}, {"order": "spins opposed in all of the Cr1–Cr3 pairs at 2.46 Å, none of the Cr3–Cr3 pairs at 2.58 Å, all of the Cr2–Cr3 pairs at 2.68 Å, none of the Cr1–Cr2 pairs at 2.77 Å and none of the Cr1–Cr1 pairs at 3.86 Å (1.7 μB on Cr)", "energy_meV_per_magnetic_atom": -38}, {"order": "spins opposed in all of the Cr1–Cr2 pairs at 2.77 Å and none of the Cr1–Cr1 pairs at 3.86 Å (1.4 μB on only half of the Cr)", "energy_meV_per_magnetic_atom": -16.5}, {"order": "parallel spins on Cr2 with Cr3 opposed (0.5 to 1.5 μB on only 3/4 of the Cr)", "energy_meV_per_magnetic_atom": 0}]}, "ground_state": {"method": "r²SCAN", "program": "dft", "energy_above_hull_meV_per_atom": 104}, "notes_on_the_results": {"notes": ["By their coarse meshes of k-points, the list's energies can be several meV off.", "Spins are opposed in all of the Cr1–Cr3 pairs at 2.46 Å and in all of the Cr3–Cr3 pairs at 2.58 Å. The spins form alternating (001) layers, 1.5 Å apart. The pairs that N bridges at over 140° are Cr–N–Cr at 3.86 Å (180°) and 3.98 Å (180°), all parallel.", "This is the lowest state found from 88 collinear starts. The list's distances and energies, per Cr, are from rougher runs with fewer k-points, on one structure close to the final one. With the two compared states relaxed and with the full k-points, this state lies 265 meV per Cr below parallel spins. The list leaves out further states, from −14.0 up."]}}